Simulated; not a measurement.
{"formula": "Na2Ba6Cr2Ru2O17", "space_group": "P6_3/mmc", "property": "refractive index and optical absorption", "method": {"name": "r²SCAN by independent particles, moved to HSE06's gap, without excitons, local fields, phonons or spin–orbit coupling", "program": "dft", "known_error": "We have no test on magnets, and in our tests on 54 other crystals with direct gaps over 1.2 eV, it missed the refractive index measured below the gap by 3% on average."}, "notes": ["The onsets share the error of HSE06's gap. In our tests on 44 magnetic insulators of 3d metals, HSE06 missed the measured gap, mostly an edge of absorption, by 0.7 eV on average, and was usually too wide.", "The remaining notes are on the crystal's structure and ground state.", "r²SCAN can choose the wrong magnetic order, or give one to a crystal that really has none."], "caution": "Some of these results are doubtful; see the notes after them.", "values": {"refractive_index_at_long_wavelengths": 2.04, "electronic_permittivity": 4.18, "refractive_index_at_589_nm": 2.15, "refractive_index_at_589_nm_by_polarisation": {"across c": 2.1, "along c": 2.24}, "birefringence_at_long_wavelengths": 0.104, "birefringence_at_589_nm": 0.169, "abbe_number": null, "onset_of_direct_absorption_at_1_per_μm_eV": 2.37, "onset_above_band_gap_eV": 0.06, "onset_of_direct_absorption_at_10_per_μm_eV": 2.72, "direct_absorption_at_589_nm_per_μm": 0, "efficiency_of_an_ideal_solar_cell_0.5_μm_thick_by_direct_absorption_percent": 11.4}, "structure": {"cell": {"a": 5.836, "c": 29.645}, "sites": [["Na", "4e", 0, 0, 0.1244], ["Ba", "2a", 0, 0, 0], ["Ba", "2b", 0, 0, 0.25], ["Ba", "4f", "1/3", "2/3", 0.0928], ["Ba", "4f", "1/3", "2/3", 0.6789], ["Cr", "4f", "1/3", "2/3", 0.5523], ["Ru", "4f", "1/3", "2/3", 0.2046], ["O", "4f", "1/3", "2/3", 0.0042], ["O", "6h", 0.4875, -0.025, 0.25], ["O", "12k", 0.1774, 0.3548, 0.1702], ["O", "12k", 0.1764, 0.3528, 0.5732]], "relaxed_in": "r²SCAN", "starting_structure": "a measured one from the Crystallography Open Database"}, "ground_state": {"method": "r²SCAN", "program": "dft", "energy_above_hull_meV_per_atom": 0, "magnetic_order": "antiferromagnetic"}, "notes_on_the_results": {"notes": ["Every transition is moved up by 1.95 eV, which makes the least direct gap 2.32 eV, as in HSE06. That is also its band gap.", "The transition across r²SCAN's least direct gap is forbidden or nearly so: its Kane energy 2|p|²/m is under 0.01 eV. The first transition at that point whose mean Kane energy is 1 eV or more lies 2.54 eV higher.", "Some polarisation reaches 1 per μm at 2.36 eV, and at 2.59 eV all of them do, a spread of 0.23 eV. By axis, it is first reached at 2.37 eV across c and 2.44 eV along c. In between, the strongest absorption falls back to 1.8 per μm, at 2.51 eV.", "Up to 9 eV, the mean ε₂, smoothed by 0.1 eV, has 7 peaks, of which the lowest in energy and the most prominent are 1.3 at 2.8 eV, 2.1 at 3.8 eV, 3.0 at 5.3 eV and 5.1 at 7.7 eV.", "The mean index rises by 0.1217 from 656 to 486 nm, for an Abbe number of 9.4, which doesn't count, since the crystal absorbs at or near those wavelengths.", "Sunlight (AM1.5G) offers 8.7 mA/cm² above the band gap of 2.32 eV, of which a film 500 nm thick on a mirror, with no reflection at its front, absorbs 6.2. With only the radiative loss of a perfect absorber with that gap, a film's efficiency would be 11.4%. That is as uncertain as the absorption near the edge.", "The shift exceeds the gap that it corrects, so the strength of the absorption near the edge is uncertain. Where that absorption is strong, the index is uncertain too, even at long wavelengths. In a magnet one shift for all transitions is crude, and those within an ion's own shell, which colour many such crystals, are missing. Its magnetic order, with its orbitals, has less symmetry than the given structure, and so adds to any difference between polarisations. Domains, or warmth, would average that part out.", "The order of its spins splits polarisations that the given structure makes alike, so the spread of the onsets is unsure, and the birefringence may owe something to that order.", "HSE06 can hold up moments and open a false gap in a compound of a 4d or 5d metal that is really a metal, as many ruthenates and molybdates are.", "The remaining notes are on the crystal's structure and ground state.", "In its magnetic order, a distortion shifts atoms by up to 0.05 Å, which is averaged out in the structure that is given.", "Without a U, the gap in r²SCAN of a compound with moments on an open d shell can be several times too narrow.", "The ground state leaves out spin–orbit coupling, which is strong on Ru, and can change or remove the moments, and with them the order and any gap."]}, "run_times": {"this_property": ["HSE06 single point (116 atoms, 6 k-points, spin-polarised): 2.2 min on 32 vCPUs (AMD EPYC).", "r²SCAN single point with independent-particle optics (116 atoms, 48 k-points, 1,042 bands, k·p interpolation between the k-points, spin-polarised): 11 min on 32 vCPUs (AMD EPYC).", "r²SCAN single point with independent-particle optics (116 atoms, 48 k-points, 1 k-point for the optics, 332 empty bands, spin-polarised): 16 min on 32 vCPUs (AMD EPYC).", "Together these used 15 vCPU-hours."]}}